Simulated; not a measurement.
{"formula": "Zr3N4", "space_group": "Pnma", "property": "surface energy and band edges", "of": {"face": "(1 0 1)", "terminations": ["N, with Zr (out of ZrN) at 0.34 Å and Zr at 0.91 Å beneath it as cut", "N (out of ZrN), with ZrN at 0.82 Å and ZrN at 1.08 Å beneath it as cut"]}, "method": {"name": "r²SCAN on a slab", "program": "dft"}, "notes": ["The cut isn't flat, but goes round some atoms.", "The cut breaks 16.7 Zr–N (2.08 to 2.73 Å) bonds per nm², for the two new faces together.", "The slab's two sides differ, so its energy and stress are their means, and any pair of numbers is in the order of the terminations.", "The slab is bare and stoichiometric. A learned potential (PET-OMat) chose its cut.", "The remaining notes are on the crystal's structure and ground state.", "The gap in r²SCAN is typically 20 to 30% too narrow, by our tests."], "caution": "Some of these results are doubtful; see the notes after them.", "values": {"mean_surface_energy_J_per_m2": null, "ionisation_energy_eV": null, "electron_affinity_eV": null}, "structure": {"cell": {"a": 9.798, "b": 3.282, "c": 10.818}, "sites": [["Zr", "4c", 0.0691, 0.25, 0.1249], ["Zr", "4c", 0.1069, 0.25, 0.5936], ["Zr", "4c", 0.2308, 0.25, 0.8529], ["N", "4c", 0.0059, 0.25, 0.7745], ["N", "4c", 0.2625, 0.25, 0.2151], ["N", "4c", 0.3568, 0.25, 0.4818], ["N", "4c", 0.397, 0.25, 0.9723]], "relaxed_in": "r²SCAN", "starting_structure": "a calculated one from the Materials Project", "slab": {"atoms": 84, "thickness_A": 21.8, "surface_cell": {"a": 3.28, "b": 14.6, "gamma": 90.0}}}, "ground_state": {"method": "r²SCAN", "program": "dft", "energy_above_hull_meV_per_atom": 0, "magnetic_order": "none"}, "notes_on_the_results": {"notes": ["As cut, the slab has an electric field inside, from a polar cut or from charge that passes between its sides, and it wasn't relaxed. Another termination of this face needn't have one. Such a field tilts a slab's levels, and makes its energy depend on its thickness. So its figures are unreliable, and none is given as a value."], "on_the_method": {"known_error": "None applies, since it gives no value."}}, "run_times": {"this_property": ["The learned potential PET-OMat, first guess at the structure, which DFT may not use (28 atoms): 11 s on 4 vCPUs (AMD EPYC).", "The learned potential PET-OMat, screening and relaxations of candidate slabs, 3 runs (at most 128 atoms): from 71 s (1 face) to 7.0 min (14 faces) on 16 vCPUs (Intel Xeon), summing to 10 min.", "r²SCAN relaxation in a fixed cell, 6 runs (cell with vacuum): from 64 s (28 atoms, 10 k-points, 7 steps) to 6.6 min (84 atoms, 10 k-points, 7 steps) on 16 vCPUs (AMD EPYC), summing to 21 min.", "r²SCAN single point, 13 runs: from 6 s (28 atoms, 108 k-points) to 18 min (168 atoms, 8 k-points, cell with vacuum) on 16 vCPUs (AMD EPYC), summing to 37 min.", "r²SCAN single point, 6 runs: from 10 s (28 atoms, 42 k-points) to 51 s (56 atoms, 8 k-points, cell with vacuum) on 4 vCPUs (AMD EPYC), summing to 2.3 min.", "r²SCAN single point (168 atoms, 36 k-points, cell with vacuum): 15 min on 32 vCPUs (AMD EPYC).", "r²SCAN single point with band energies, 3 runs (bands at 23 k-points, cell with vacuum): from 3.3 min (84 atoms, 18 k-points) to 5.3 min (84 atoms, 14 k-points) on 16 vCPUs, summing to 12 min.", "r²SCAN single point with band energies, 2 runs (28 atoms, bands at 1 k-point): 13 s (48 k-points) and 29 s (24 k-points) on 4 vCPUs (AMD EPYC).", "HSE06 single point with band energies (28 atoms, 48 k-points, bands at 1 k-point): 3.1 min on 16 vCPUs (Intel Xeon).", "HSE06 single point, 3 runs (cell with vacuum): from 3.3 min (28 atoms, 10 k-points) to 48 min (56 atoms, 10 k-points) on 16 vCPUs (AMD EPYC), summing to 67 min.", "Together these used 48 vCPU-hours.", "These runs were for 5 cuts of its faces together."]}}